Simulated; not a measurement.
{"formula": "BiCdO2Cl", "space_group": "P2_1/m", "property": "the gap in a hybrid whose share of exact exchange follows the crystal's screening", "method": {"name": "a dielectric-dependent hybrid, starting from the crystal as relaxed in r²SCAN+rVV10", "program": "dft", "run_in": "DD-r²SCANH with spin–orbit coupling", "in_general": "DD-r²SCANH is r²SCAN with a share 1/ε∞ of exact exchange at every range. Elements beyond Ni bring spin–orbit coupling, except beside some lanthanides. Zero-point motion, narrowing wide gaps by up to 1 eV, is omitted. Allowing for both, over 39 solids (Riemelmoser et al., 2026, Nat. Commun. 17, 8323) its mean error was 0.1 eV for gaps under 4.5 eV and 0.4 above. HSE06 rivals it only below 2 eV. The DFT code gives the permittivity and the levels, and our own scripts find the band edges among them.", "caveats": ["This hybrid has no fitted number, but its authors chose r²SCAN as its base by agreement with measured band gaps, and this crystal may have been among those compared."]}, "structure": {"cell": {"a": 6.035, "b": 4.132, "c": 7.586, "beta": 101.66}, "sites": [["Bi", "2e", 0.193, 0.25, 0.406], ["Cd", "2e", 0.1616, 0.25, 0.9083], ["O", "2e", 0.956, 0.25, 0.5921], ["O", "2e", 0.9876, 0.25, 0.1467], ["Cl", "2e", 0.5448, 0.25, 0.8171]], "relaxed_in": "r²SCAN+rVV10", "starting_structure": "a measured one from the Crystallography Open Database"}, "values": {"band_gap_by_DD-r²SCANH_in_eV": 4.9, "excess_of_the_least_direct_gap_over_the_band_gap_by_DD-r²SCANH_in_eV": 0.13, "electronic_permittivity_by_r²SCAN": 4.46}, "notes_on_the_results": {"notes": ["The DFT code calculated the crystal as relaxed in r²SCAN+rVV10, with no atom moved, in the dielectric-dependent hybrid DD-r²SCANH, which here is r²SCAN with 22.4% exact exchange at every range.", "That share is the inverse of the electronic permittivity, which by perturbation theory in r²SCAN is 4.46, the mean of the principal values 4.14, 4.61 and 4.63.", "Band gap in DD-r²SCANH, with spin–orbit coupling: 4.90 eV, indirect, from a point near k = (0.19, 0, 0.23) to the zone-boundary point k = (0, 0, 0.5). At their nearest, the two edges' k-points lie 0.28 Å⁻¹ apart. The least direct gap is 5.03 eV, at the zone-boundary point k = (0, 0, 0.5). Without the coupling the band gap is 5.02 eV. Here k is in the reciprocal axes of the conventional cell."]}, "run_times": {"this_calculation": ["r²SCAN DFPT permittivity and Born charges with their ground state (10 atoms, 48 k-points, 48-point k-mesh for the density and further k-points of its own for the field's response): 30 s on 16 vCPUs (Intel Xeon).", "r²SCAN-based global hybrid single point with band energies (10 atoms, 45 k-points, bands at 11 k-points): 2.7 min on 16 vCPUs (Intel Xeon).", "r²SCAN+SOC single point with band energies (10 atoms, 36 k-points, with a search for the band edges over many further k-points): 16 s on 16 vCPUs (Intel Xeon).", "r²SCAN-based global hybrid+SOC single point with band energies (10 atoms, 45 k-points, bands at 2 k-points): 2.5 min on 16 vCPUs (AMD EPYC).", "Together these used 95 vCPU-minutes."]}}